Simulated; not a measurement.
{"formula": "Au2GeS3", "space_group": "Cmc2_1", "property": "electronic permittivity and Born charges", "method": {"name": "HSE06 perturbation theory, with the ions held, on the structure from r²SCAN+rVV10", "program": "dft", "known_error": "In our tests of HSE06 on 19 crystals without moments, the electronic permittivity was typically 2% from the measured one, and at worst 35% too low."}, "notes": ["The indices and the reflectance, at normal incidence, hold well below the gap and above the vibrations, and the polarisability is by Clausius and Mossotti's relation. A single permittivity is a mean over directions, and the single index and the reflectance follow from the mean electronic permittivity. The principal indices are listed lowest first, and the birefringence is their spread.", "Tensors have x along a and y in the plane of a and b, and a Born tensor is that of the atom at its site's listed position, with a row for each direction of the field. An element's sites are numbered in the structure's order.", "The structure's stability wasn't tested in HSE06.", "The values leave out spin–orbit coupling."], "caution": "Some of these results are doubtful; see the notes after them.", "values": {"electronic_permittivity": 6.22, "refractive_index": 2.49, "principal_refractive_indices": [2.269, 2.579, 2.618], "birefringence": 0.349, "reflectance_below_the_gap": 0.183, "electronic_polarisability_Å3_per_formula_unit": 21.0, "electronic_permittivity_tensor": [[5.15, 0, 0], [0, 6.65, 0], [0, 0, 6.86]], "born_charges_e": [{"site": "Au", "mean": 0.38, "tensor": [[0.23, 0.01, -0.02], [-0.02, 0.4, 0.06], [-0.02, 0.21, 0.5]]}, {"site": "Ge", "mean": 2.94, "tensor": [[2.14, 0, 0], [0, 3.81, 0.9], [0, -0.81, 2.87]]}, {"site": "S1", "mean": -1.72, "tensor": [[-0.7, 0, 0], [0, -2.17, -0.97], [0, -0.71, -2.29]]}, {"site": "S2", "mean": -0.98, "tensor": [[-0.94, 0.01, 0.02], [0.51, -1.22, -0.14], [0.08, -0.04, -0.79]]}]}, "structure": {"cell": {"a": 11.521, "b": 7.906, "c": 6.072}, "sites": [["Au", "8b", 0.138, 0.0065, 0], ["Ge", "4a", 0, 0.3608, 0.334], ["S", "4a", 0, 0.376, 0.707], ["S", "8b", 0.1629, 0.2192, 0.2584]], "relaxed_in": "r²SCAN+rVV10", "starting_structure": "a calculated one from the Alexandria database"}, "ground_state": {"method": "r²SCAN+rVV10", "program": "dft", "energy_above_hull_meV_per_atom": 49, "magnetic_order": "none"}, "notes_on_the_results": {"notes": ["Light that passes straight through the layers has indices of 2.579 and 2.618, which differ by 0.039.", "Where the gap without exact exchange is narrow or closed, as it is here, HSE06's electronic permittivity can be far off.", "The remaining notes are on the crystal's structure and ground state.", "Learned potentials relaxed some other structures of this formula and put them higher, and DFT didn't calculate them, so one may still be lower.", "At its size, the gap in r²SCAN+rVV10 is typically 20 to 40% too narrow, by our tests, and can be under half the real one."]}, "run_times": {"this_property": ["HSE06 single point (12 atoms, 36 k-points): 17 s on 16 vCPUs (AMD EPYC).", "HSE06 DFPT permittivity and Born charges with their ground state (12 atoms, 36 k-points, further k-points of its own for the field's response): 3.7 min on 32 vCPUs (Intel Xeon).", "Together these used 2.0 vCPU-hours."]}}